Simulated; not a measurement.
{"formula": "GaZrSbO6", "space_group": "P4_2nm", "property": "Raman spectrum", "method": {"name": "harmonic modes at Γ, from force constants, Born charges and Raman tensors by perturbation theory in r²SCAN, with Placzek's formula for a powder's areas at 532 nm and 300 K, off resonance", "program": "The DFT code, with our own scripts for the modes, their symmetries and their areas", "known_error": "In our tests on 40 insulators, half of 110 measured Raman lines were met within 1.4%, and nine in ten within 7%; the line of largest area was the one that is measured strongest in 8 of 10 crystals (whose spectra we took from memory), and no efficiency was set against a measured one."}, "notes": ["Strongest means of largest area. Widths aren't calculated, and a narrow line may stand taller.", "Only a few kinds of bond are examined in naming a mode's motion, so it may also stretch others.", "Polar modes are given at their transverse frequencies, with only the Raman area that is scattered within about 15 cm⁻¹ of those. Their longitudinal and oblique waves scatter at other frequencies, and are left out of the lines, the total and the shares.", "Stability away from Γ wasn't calculated.", "The values leave out spin–orbit coupling.", "The remaining notes are on the crystal's structure and ground state.", "The gap in r²SCAN is typically 20 to 30% too narrow, by our tests."], "caution": "Some of these results are doubtful; see the notes after them.", "structure": {"cell": {"a": 4.706, "c": 9.338}, "sites": [["Ga", "2a", 0, 0, 0], ["Zr", "2a", 0, 0, 0.3316], ["Sb", "2a", 0, 0, 0.6668], ["O", "4c", 0.1866, 0.1866, 0.8327], ["O", "4c", 0.1992, 0.1992, 0.5075], ["O", "4c", 0.2007, 0.2007, 0.161]], "relaxed_in": "r²SCAN", "starting_structure": "a calculated one from the Alexandria database"}, "values": {"lines_allowed_by_symmetry": 34, "strongest_line_cm-1": 626, "strongest_line_percent_of_area": 22, "strongest_line_efficiency_1e-9_per_cm_per_sr": 83, "total_efficiency_1e-9_per_cm_per_sr": 370, "lines": [{"frequency_cm-1": 85, "symmetry": "E", "area_percent_of_strongest": "<1", "kinetic_energy_and_motion": "Zr 64%, Sb 24%"}, {"frequency_cm-1": 130, "symmetry": "B1", "area_percent_of_strongest": "<1", "kinetic_energy_and_motion": "O 100%"}, {"frequency_cm-1": 132, "symmetry": "E", "area_percent_of_strongest": "<1", "kinetic_energy_and_motion": "Ga 57%, Sb 34%"}, {"frequency_cm-1": 155, "symmetry": "B2", "area_percent_of_strongest": "<1", "kinetic_energy_and_motion": "Sb 34%, Zr 31%, Ga 28%"}, {"frequency_cm-1": 194, "symmetry": "E", "area_percent_of_strongest": 4, "kinetic_energy_and_motion": "O 43%, Zr 38%"}, {"frequency_cm-1": 215, "symmetry": "E", "area_percent_of_strongest": 11, "kinetic_energy_and_motion": "Ga 81%"}, {"frequency_cm-1": 254, "symmetry": "B2", "area_percent_of_strongest": 1, "kinetic_energy_and_motion": "Sb 48%, Zr 26%, O 19%"}, {"frequency_cm-1": 265, "symmetry": "E", "area_percent_of_strongest": 5, "kinetic_energy_and_motion": "O 47%, Zr 36%"}, {"frequency_cm-1": 275, "symmetry": "B2", "area_percent_of_strongest": "<1", "kinetic_energy_and_motion": "Ga 55%, Zr 29%"}, {"frequency_cm-1": 276, "symmetry": "E", "area_percent_of_strongest": 5, "kinetic_energy_and_motion": "O 59%, Sb 36%"}, {"frequency_cm-1": 285, "symmetry": "A1", "area_percent_of_strongest": 2, "kinetic_energy_and_motion": "Ga 66%, Zr 33%"}, {"frequency_cm-1": 289, "symmetry": "A1", "area_percent_of_strongest": 2, "kinetic_energy_and_motion": "Zr 41%, Sb 35%"}, {"frequency_cm-1": 292, "symmetry": "E", "area_percent_of_strongest": 1, "kinetic_energy_and_motion": "O 87%"}, {"frequency_cm-1": 315, "symmetry": "E", "area_percent_of_strongest": 10, "kinetic_energy_and_motion": "O 48%, Sb 31%"}, {"frequency_cm-1": 331, "symmetry": "B1", "area_percent_of_strongest": 5, "kinetic_energy_and_motion": "O 100%"}, {"frequency_cm-1": 383, "symmetry": "B1", "area_percent_of_strongest": 3, "kinetic_energy_and_motion": "O 100%"}, {"frequency_cm-1": 403, "symmetry": "A1", "area_percent_of_strongest": 3, "kinetic_energy_and_motion": "O 70%, Sb 28%"}, {"frequency_cm-1": 410, "symmetry": "E", "area_percent_of_strongest": 72, "kinetic_energy_and_motion": "O 96%; stretches Ga–O"}, {"frequency_cm-1": 458, "symmetry": "E", "area_percent_of_strongest": 5, "kinetic_energy_and_motion": "O 91%; stretches Ga–O"}, {"frequency_cm-1": 498, "symmetry": "E", "area_percent_of_strongest": 6, "kinetic_energy_and_motion": "O 97%"}, {"frequency_cm-1": 502, "symmetry": "B2", "area_percent_of_strongest": "<1", "kinetic_energy_and_motion": "O 94%; stretches Ga–O"}, {"frequency_cm-1": 520, "symmetry": "A1", "area_percent_of_strongest": 15, "kinetic_energy_and_motion": "O 96%; stretches Ga–O"}, {"frequency_cm-1": 521, "symmetry": "B2", "area_percent_of_strongest": 5, "kinetic_energy_and_motion": "O 98%; stretches Ga–O and Sb–O"}, {"frequency_cm-1": 544, "symmetry": "E", "area_percent_of_strongest": 1, "kinetic_energy_and_motion": "O 99%; stretches Sb–O"}, {"frequency_cm-1": 565, "symmetry": "A1", "area_percent_of_strongest": 18, "kinetic_energy_and_motion": "O 100%; stretches Sb–O"}, {"frequency_cm-1": 569, "symmetry": "E", "area_percent_of_strongest": 3, "kinetic_energy_and_motion": "O 91%; stretches Sb–O"}, {"frequency_cm-1": 602, "symmetry": "E", "area_percent_of_strongest": 18, "kinetic_energy_and_motion": "O 96%; stretches Sb–O"}, {"frequency_cm-1": 626, "symmetry": "A1", "area_percent_of_strongest": 100, "kinetic_energy_and_motion": "O 100%"}, {"frequency_cm-1": 665, "symmetry": "B2", "area_percent_of_strongest": 2, "kinetic_energy_and_motion": "O 85%"}, {"frequency_cm-1": 671, "symmetry": "B2", "area_percent_of_strongest": 12, "kinetic_energy_and_motion": "O 91%"}, {"frequency_cm-1": 692, "symmetry": "A1", "area_percent_of_strongest": 68, "kinetic_energy_and_motion": "O 99%; stretches Sb–O"}, {"frequency_cm-1": 693, "symmetry": "B2", "area_percent_of_strongest": 26, "kinetic_energy_and_motion": "O 93%; stretches Sb–O"}, {"frequency_cm-1": 781, "symmetry": "A1", "area_percent_of_strongest": 42, "kinetic_energy_and_motion": "O 100%; stretches Sb–O"}, {"frequency_cm-1": 801, "symmetry": "B2", "area_percent_of_strongest": "<1", "kinetic_energy_and_motion": "O 98%; stretches Sb–O"}], "optical_modes_by_where_symmetry_allows_them": {"Raman": "3B1 + 9B2", "Raman and infrared": "8A1 + 14E", "neither Raman nor infrared": "3A2"}, "mean_electronic_permittivity": 4.26}, "ground_state": {"method": "r²SCAN", "program": "dft", "energy_above_hull_meV_per_atom": 49, "magnetic_order": "none"}, "notes_on_the_results": {"notes": ["The line at 410 cm⁻¹ is 72% as strong as the strongest, so the calculation's error could make them change places.", "In the vibration at 626 cm⁻¹, with the largest move of an atom taken as 0.1 Å, the first-order changes of length include −0.04 to +0.05 Å for Sb–O (1.99 Å long), −0.10 to −0.01 Å for Ga–O (2.00 to 2.01 Å long) and −0.03 to +0.08 Å for Zr–O (2.08 to 2.11 Å long, and changing most at 2.11).", "For the three strongest lines, the sites with at least 15% of the kinetic energy are: O2 (56%) and O3 (30%) in the A1 line at 626 cm⁻¹; O1 (66%) and O3 (22%) in the E line at 410 cm⁻¹; O3 (52%) and O2 (37%) in the A1 line at 692 cm⁻¹. An element's sites are numbered in the structure's order."]}, "run_times": {"this_property": ["r²SCAN DFPT Γ-point phonons, permittivity and Born charges with their ground state (18 atoms, 75 k-points, further k-points of its own for the field's response): 34 s on 16 vCPUs (AMD EPYC).", "r²SCAN DFPT Raman tensors and χ⁽²⁾ with their ground state (18 atoms, 32 k-points, 75-point k-mesh for the density and further k-points of its own for the field's response): 55 s on 16 vCPUs (AMD EPYC).", "Together these used 24 vCPU-minutes."]}}